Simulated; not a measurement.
{"formula": "Tl2SnCl2F4", "space_group": "C2/m", "property": "orbital make-up of the electronic states", "method": {"name": "r²SCAN+rVV10, with Löwdin's projections of the states", "program": "our DFT code", "known_error": "In our tests on 61 crystals, our DFT code and VASP agreed within 0.05 eV on a centre and 1 point on a share nine times in ten, but another choice of orbitals often changes a share by 10 to 60% of itself, and typically moves a centre by 0.1 eV, or by 0.3 for an early metal's d and 0.7 for a metal's p."}, "notes": ["Our DFT code projects the states on free atoms' orbitals, made orthogonal by Löwdin's method, and our own script averages over energy, so counts and shares are approximate.", "A shell's centre is the mean energy of the middle 80% of its filled states, over all its element's atoms, and its marks are the means around their 10% and 90% points. Its count includes its share of the bonds, so a formally empty shell has one too.", "What a shell has below the lowest energy that is counted, as in the 2s bands of N, O and F, is left out, so its count can be short.", "Energies are from the valence-band top, and states are counted down to −12 eV, or −17 for Tl 6s and Sn 5s. A shell may have gaps between its marks, so its centre is a mean and needn't be a level. Weight in a distant band can pull a mark far out, and the centre too.", "The shares of the highest filled and the lowest empty state are means over any states that are degenerate with them. Those within 0.3 eV can differ, since a flatter band nearby can outweigh that state.", "The rest of the states lies in shells that aren't named, such as most elements' outer s, or in no orbital, as between the atoms.", "These states are calculated without spin–orbit coupling, which would split Sn 5p and Tl 6p.", "The remaining notes are on the crystal's structure and ground state.", "Without spin–orbit coupling, the gap in r²SCAN+rVV10 of a halide of Tl or Pb is typically about 10% too narrow."], "caution": "The crystal's structure or ground state is in some doubt; see the notes after the results.", "structure": {"cell": {"a": 11.505, "b": 6.226, "c": 5.121, "beta": 94.12}, "sites": [["Tl", "4i", 0.3613, 0, 0.3286], ["Sn", "2a", 0, 0, 0], ["Cl", "4i", 0.1866, 0, 0.8038], ["F", "8j", 0.0592, 0.2308, 0.2398]], "relaxed_in": "r²SCAN+rVV10", "starting_structure": "a calculated one from the Alexandria database"}, "values": {"filled_shells": {"Tl 6s": {"electrons_per_atom": 1.9, "centre_eV": -2.21, "lower_mark_eV": -4.7, "upper_mark_eV": -0.2}, "Tl 6p": {"electrons_per_atom": 0.5, "centre_eV": -2.84, "lower_mark_eV": -4.6, "upper_mark_eV": -1.2}, "Sn 5s": {"electrons_per_atom": 0.7, "centre_eV": -6.83, "lower_mark_eV": -10.3, "upper_mark_eV": -5.8}, "Sn 5p": {"electrons_per_atom": 0.8, "centre_eV": -4.26, "lower_mark_eV": -4.9, "upper_mark_eV": -2.7}, "Cl 3p": {"electrons_per_atom": 5.4, "centre_eV": -1.86, "lower_mark_eV": -4.0, "upper_mark_eV": -0.5}, "F 2p": {"electrons_per_atom": 5.6, "centre_eV": -3.08, "lower_mark_eV": -5.0, "upper_mark_eV": -1.9}}, "shares_within_0.3_eV_of_the_valence_band_top_percent": {"Cl 3p": 46, "Tl 6s": 44, "F 2p": 8, "Tl 6p": 1, "the rest": 1}, "shares_within_0.3_eV_of_the_conduction_band_bottom_percent": {"Tl 6p": 33, "Sn 5s": 32, "F 2p": 13, "Cl 3p": 9, "Tl 6s": 1, "the rest": 11}, "shares_of_the_highest_filled_state_percent": {"Tl 6s": 49, "Cl 3p": 44, "F 2p": 5, "the rest": 1}, "shares_of_the_lowest_empty_state_percent": {"Tl 6p": 35, "Sn 5s": 31, "F 2p": 13, "Cl 3p": 8, "the rest": 12}}, "ground_state": {"method": "r²SCAN+rVV10", "program": "our DFT code", "energy_above_hull_meV_per_atom": 29, "magnetic_order": "none"}, "notes_on_the_results": {"notes": ["The remaining notes are on the crystal's structure and ground state.", "The crystal's strongest bonds, judged by their lengths, formed layers before its relaxation, and now form a three-dimensional network."]}, "run_times": {"this_property": ["Our DFT code, r²SCAN+rVV10 single point with density of states (9 atoms, 5×5×5 k-mesh, 1,100-point k-mesh for the density of states): 26 s on 16 vCPUs (Intel Xeon)."]}}